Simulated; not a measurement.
{"formula": "BiFeO3", "space_group": "R3c", "property": "the elastic constants, and the bulk, shear and Young's moduli", "method": {"name": "small strains, starting from the crystal as relaxed in vdW-DF3-opt2", "program": "VASP 6.6.1", "run_in": "vdW-DF3-opt2", "as_run": ["VASP strained the relaxed crystal, in vdW-DF3-opt2."], "by_quantity": ["bulk modulus: vdW-DF3-opt2, Hill's mean"], "in_general": "The cell is strained slightly along each independent direction, its atoms are relaxed, and the elastic constants are read from the stresses, in the ground state's own method and magnetic order. The moduli are Hill's means for a dense polycrystal at 0 K. They say how a perfect crystal gives at first, and nothing of when it yields or breaks. Our DFT code, VASP or ABINIT gives the forces and stresses, and our own scripts fit the constants to them. Outside our DFT code they also relax the atoms, and they correct VASP's stress for its cutoff."}, "notes": ["VASP strained the relaxed crystal, in vdW-DF3-opt2."], "caution": "Some of these results are doubtful; see the notes after them.", "structure": {"cell": {"a": 5.578, "c": 13.72}, "sites": [["Bi", "6a", 0, 0, 0], ["Fe", "6a", 0, 0, 0.2275], ["O", "18b", 0.1019, 0.3502, 0.2906]], "relaxed_in": "vdW-DF3-opt2", "starting_structure": "a measured one from the Crystallography Open Database"}, "values": {"bulk_modulus_in_GPa": 114, "shear_modulus_in_GPa": 38, "Young's_modulus_in_GPa": 102}, "notes_on_the_results": {"notes": ["Elastic constants in GPa (atoms relaxed under strains of about 1%, x along a and y in the plane of a and b, averaged over magnetic domains): C₁₁ = 219, C₁₂ = 130, C₁₃ = 58.8, C₃₃ = 144, C₄₄ = 36.4, C₁₄ = 23.1.", "A polycrystal, by Hill's mean: bulk modulus 114 GPa, shear modulus 38.0 GPa, Young's modulus 102 GPa, Poisson's ratio 0.35. The crystal is so anisotropic that the mean is only a rough guide, since Reuss's and Voigt's bounds put the shear modulus between 30.2 and 45.8 GPa."]}, "run_times": {"this_calculation": ["The learned potential PET-OMat, finite-difference Hessian to precondition DFT's relaxation, 9 runs (10 atoms): 14 to 20 s each on 4 vCPUs (AMD EPYC), summing to 2.5 min.", "VASP, vdW-DF3-opt2 relaxation in a fixed cell for the elastic constants, 9 runs (10 atoms, 432 k-points, spin-polarised): from 9.8 min (2 steps) to 35 min (4 steps) on 16 vCPUs, summing to 2.9 h.", "Together these used 47 vCPU-hours."]}}